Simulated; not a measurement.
{"material": "amorphous B₆₉Si₂₃Ca₈ oxide", "nominal_atomic_percent": {"B": 26.8, "Ca": 3.11, "O": 61.17, "Si": 8.93}, "how_its_cells_were_made": "The learned potential PET-MAD-S 1.6 cooled 6 melts of about 100 atoms (starting temperature 3800 to 4200 K) at 100 to 110 K/ps, with its pressure corrected to DFT's, to 45% of their starting temperature, and then to 300 K in a few ps. VASP, in r²SCAN+rVV10 without spin, then relaxed each glass's atoms and volume at 0 K. Springs kept the hot anions from pairing. So fast a quench leaves more disorder than a real glass has, and the composition may really crystallise or unmix.", "cell": "Number 2 of 6. One cell's values scatter about the glass's.", "atoms_in_the_cell": {"B": 28, "Ca": 3, "O": 63, "Si": 9}, "structure": {"method": "A learned potential's quench, last relaxed in r²SCAN+rVV10 by our DFT code.", "cubic_cell_side_angstrom": 11.055, "positions_angstrom": {"B": [[8.91, 4.21, 1.66], [1.95, 2.3, 9.88], [8.56, 8.4, 1.63], [0.02, 8.46, 7.74], [6.98, 1.29, 6.48], [6.4, 4.82, 4.58], [1.51, 8.46, 4.43], [3.58, 2.72, 7.35], [10.43, 8.33, 0.08], [0.25, 1.2, 5.64], [1.77, 2.08, 1.19], [0.11, 6.7, 9.34], [7.79, 2.84, 4.87], [10.28, 4.4, 8.76], [4.85, 8.5, 10.42], [2.8, 10.41, 4.82], [9.53, 10.67, 10.64], [9.27, 8.8, 6.21], [4.12, 6.44, 7.23], [5.69, 9.38, 3.52], [10.2, 7.28, 4.49], [7.4, 0.77, 10.43], [1.74, 1.18, 7.66], [2.09, 7.52, 8.26], [10.75, 5.53, 2.9], [1.46, 3.87, 8.16], [4.3, 3.47, 5.05], [9.68, 1.56, 4.05]], "Ca": [[1.03, 5.22, 0.45], [3.16, 5.72, 3.38], [4.24, 10.4, 7.87]], "O": [[10.19, 9.48, 10.46], [4.31, 7.23, 10.57], [2.46, 1.96, 0.04], [3.04, 1.31, 7.23], [8.95, 2.91, 1.21], [7.72, 7.53, 2.23], [8.1, 9.66, 1.36], [4.81, 8.4, 3.92], [2.56, 7.65, 4.77], [10.43, 7.45, 8.37], [4.29, 2.89, 8.61], [0.99, 1.95, 4.77], [4.43, 6.58, 5.9], [3.35, 7.49, 7.71], [4.52, 2.98, 6.26], [5.12, 4.36, 4.39], [6.27, 0.12, 6.74], [9.94, 6.11, 3.85], [6.49, 0.33, 0.28], [7.67, 1.96, 7.44], [3.12, 5.48, 1.13], [7.09, 1.7, 5.19], [10.44, 9.2, 6.8], [3.48, 9.73, 5.78], [10.48, 5.42, 9.65], [4.28, 9.46, 9.74], [1.02, 5.56, 2.82], [5.0, 4.69, 10.49], [9.82, 8.02, 1.28], [2.39, 3.6, 7.24], [0.18, 4.14, 7.8], [0.69, 0.82, 6.88], [5.5, 8.72, 6.46], [2.29, 1.73, 2.38], [9.22, 3.55, 8.88], [6.63, 9.9, 4.38], [0.27, 8.0, 4.24], [9.22, 7.77, 5.31], [8.92, 2.71, 4.13], [8.13, 9.45, 6.54], [3.17, 3.27, 4.26], [8.38, 10.95, 9.96], [10.11, 4.85, 1.84], [1.72, 3.63, 9.56], [0.21, 7.36, 10.66], [1.51, 6.47, 8.9], [10.12, 1.13, 2.85], [3.23, 0.6, 4.49], [6.1, 8.69, 11.05], [6.72, 5.99, 3.97], [7.36, 4.08, 5.2], [10.03, 0.92, 5.23], [1.72, 9.83, 4.22], [10.11, 0.61, 0.33], [0.49, 2.62, 1.12], [4.53, 5.43, 7.99], [5.53, 6.15, 1.64], [7.71, 4.81, 1.83], [5.59, 9.89, 2.27], [6.68, 4.12, 8.57], [1.52, 1.34, 9.01], [1.38, 8.66, 7.95], [7.32, 2.05, 10.0]], "Si": [[10.13, 1.82, 1.37], [6.52, 9.91, 0.95], [6.65, 9.74, 5.99], [6.95, 6.13, 2.38], [4.15, 8.19, 5.43], [4.48, 5.89, 0.39], [5.11, 4.26, 8.94], [7.75, 2.93, 8.72], [2.38, 1.87, 3.97]]}}, "density": {"method": "The volume that VASP's r²SCAN+rVV10 gave after the learned potential's quench.", "known_error": "It was 4% from the measured density (root mean square) in 45 oxide glasses and dense films.", "g_per_cm3": 2.07}, "thermal_conductivity": {"method": "Calculated by the harmonic theory of Allen and Feldman, in r²SCAN+rVV10 without spin, by our plane-wave PAW DFT code. That relaxed the cell's atoms again at its volume, to 0.003 eV/Å, and found its force constants by perturbation theory, at 500 eV and Γ. They were interpolated to 4×4×4 wavevectors, with the long-ranged forces of the Born charges. A mode's diffusivity sums its couplings to the others by the heat flux, and we gave that sum's delta function a Gaussian's standard deviation of 1.9 meV, which is four spacings of the lower half of the modes. The modes have Bose–Einstein statistics, and the structure is frozen at every temperature. Anharmonicity, the long free paths of sound waves, any electrons' heat and a film's interfaces are left out.", "known_error": "It usually reads low, and it failed its check on films. For about 55 bulk oxide glasses at room temperature, it gave a median 0.8 of the measured value, and 0.65 to 1.1 for eight in ten. About a quarter of those were measured as diffusivities, which we multiplied by our own heat capacities. For 19 oxide and nitride films the median was 0.8 too, but that range was 0.5 to 1.6, and it predicted the changes between one laboratory's films no better than assuming none. In–Zn and In–Ga–Zn oxides read 0.45 to 0.75, and no oxide of Hf or Zr could be checked. Other temperatures are nearly unchecked, and the cold values can be much lower still, as Si₃N₄'s was at 100 K.", "at_300_k_w_per_m_k": 0.627, "along_x_y_and_z_at_300_k_w_per_m_k": [0.658, 0.592, 0.632], "by_temperature_w_per_m_k": {"100 K": 0.317, "150 K": 0.423, "200 K": 0.506, "250 K": 0.573, "300 K": 0.627, "400 K": 0.713, "500 K": 0.775, "600 K": 0.82}}, "dielectric_response": {"method": "Perturbation theory in r²SCAN+rVV10 by our DFT code, on a shifted 2×2×2 mesh, with the ions' part from the harmonic modes at Γ. One soft mode can dominate that part in a cell.", "known_error": "These weren't themselves checked against measurements. In 356 oxide cells both constants were a median 2% above those of a method in VASP, whose static constant erred by about 25% against measured oxides. That one was 1.6 to 1.8 times too high for five of nine films with much La or Zr, and only 0.4 to 0.6 of the four highest measured constants, those of Nb₂O₅, SrTa₂O₆, LaLuO₃ and a bismuth borate.", "electronic_dielectric_constant": 2.22, "static_dielectric_constant": 4.44, "mean_born_charges_e": {"B": 2.22, "Ca": 2.36, "O": -1.58, "Si": 3.35}}, "run_times": ["r²SCAN+rVV10 relaxation, perturbation theory with a field and Allen–Feldman sums in our DFT code (103 atoms): 350 s on 16 vCPUs (AMD EPYC)."]}